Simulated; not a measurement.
{"formula": "Cs3Tl3PbBr8", "space_group": "R-3m", "property": "orbital make-up of the electronic states", "method": {"name": "r²SCAN+rVV10, with Löwdin's projections of the states", "program": "our DFT code", "known_error": "In our tests on 61 crystals, our DFT code and VASP agreed within 0.05 eV on a centre and 1 point on a share nine times in ten, but another choice of orbitals often changes a share by 10 to 60% of itself, and typically moves a centre by 0.1 eV, or by 0.3 for an early metal's d and 0.7 for a metal's p."}, "notes": ["Our DFT code projects the states on free atoms' orbitals, made orthogonal by Löwdin's method, and our own script averages over energy, so counts and shares are approximate.", "A shell's centre is the mean energy of the middle 80% of its filled states, over all its element's atoms, and its marks are the means around their 10% and 90% points. Its count includes its share of the bonds, so a formally empty shell has one too.", "Energies are from the valence-band top, and states are counted down to −17 eV. A shell may have gaps between its marks, so its centre is a mean and needn't be a level. Weight in a distant band can pull a mark far out, and the centre too.", "The shares of the highest filled and the lowest empty state are means over any states that are degenerate with them. Those within 0.3 eV can differ, since a flatter band nearby can outweigh that state.", "The rest of the states lies in shells that aren't named, such as most elements' outer s, or in no orbital, as between the atoms. Most metals' empty p shells aren't projected on, so their neighbours' counts and shares take in part of that weight.", "The empty d shell of Cs isn't projected on, so the other atoms' shares take in part of that weight.", "These states are calculated without spin–orbit coupling, which would split Br 4p, Cs 5p, Pb 6p and Tl 6p.", "The remaining notes are on the crystal's structure and ground state.", "Without spin–orbit coupling, the gap in r²SCAN+rVV10 of a halide of Tl or Pb is typically about 10% too narrow.", "With spin–orbit coupling a gap in r²SCAN+rVV10 is usually too narrow, so it needn't be nearer the real one than the gap without."], "structure": {"cell": {"a": 9.449, "c": 25.011}, "sites": [["Cs", "9d", 0.5, 0, 0.5], ["Tl", "9e", 0.5, 0, 0], ["Pb", "3a", 0, 0, 0], ["Br", "6c", 0, 0, 0.2578], ["Br", "18h", 0.1529, 0.8471, 0.0698]], "relaxed_in": "r²SCAN+rVV10", "starting_structure": "a calculated one from the Alexandria database"}, "values": {"filled_shells": {"Cs 5p": {"electrons_per_atom": 6.0, "centre_eV": -7.08, "lower_mark_eV": -7.2, "upper_mark_eV": -7.0}, "Tl 6s": {"electrons_per_atom": 2.0, "centre_eV": -3.21, "lower_mark_eV": -4.1, "upper_mark_eV": -0.1}, "Tl 6p": {"electrons_per_atom": 0.8, "centre_eV": null, "lower_mark_eV": null, "upper_mark_eV": -1.2}, "Pb 6s": {"electrons_per_atom": 2.0, "centre_eV": -6.23, "lower_mark_eV": -7.1, "upper_mark_eV": -0.3}, "Pb 6p": {"electrons_per_atom": 1.4, "centre_eV": null, "lower_mark_eV": null, "upper_mark_eV": -1.9}, "Br 4p": {"electrons_per_atom": 5.5, "centre_eV": -1.27, "lower_mark_eV": -2.5, "upper_mark_eV": -0.4}}, "shares_within_0.3_eV_of_the_valence_band_top_percent": {"Br 4p": 74, "Tl 6s": 20, "Pb 6s": 4, "the rest": 2}, "shares_within_0.3_eV_of_the_conduction_band_bottom_percent": {"Tl 6p": 47, "Pb 6p": 28, "Br 4p": 4, "the rest": 21}, "shares_of_the_highest_filled_state_percent": {"Br 4p": 72, "Tl 6s": 26, "the rest": 2}, "shares_of_the_lowest_empty_state_percent": {"Tl 6p": 46, "Pb 6p": 25, "Br 4p": 2, "the rest": 27}}, "ground_state": {"method": "r²SCAN+rVV10", "program": "our DFT code", "energy_above_hull_meV_per_atom": 57, "magnetic_order": "none"}, "notes_on_the_results": {"notes": ["Part of Tl 6p lies far down, among the s bands, which pull its lower mark down to −13.5 eV, and can pull its centre too, which comes out at −3.49 eV, so neither is given as a value.", "Part of Pb 6p lies far down, among the s bands, which pull its lower mark down to −13.0 eV, and can pull its centre too, which comes out at −3.20 eV, so neither is given as a value.", "The highest energy at which Cs 5p holds most of the states is −6.96 eV, and the next band begins 0.10 eV above that."]}, "run_times": {"this_property": ["Our DFT code, r²SCAN+rVV10 single point with density of states (15 atoms, 4×4×4 k-mesh, 7×7×7 k-mesh for the density of states): 42 s on 16 vCPUs (Intel Xeon)."]}}